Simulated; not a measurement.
{"material": "amorphous HfO₂", "defect": "Ge in place of Hf", "method": "These results are calculated by density functional theory, in the hybrid HSE06 unless a key names another functional. The film is modelled by 6 periodic cells, with no surface, which were chosen from 12 for a low energy and a wide gap. First the learned potential PET-MAD-S 1.6 quenched them from the melt at about 70 K/ps, with springs to keep hot anions from pairing. r²SCAN then aged each by keeping whichever of over 100 local disturbances lowered it, and r²SCAN+rVV10 relaxed it to zero stress. Plain r²SCAN then relaxed its atoms once more. Each site is a random Hf atom of a cell. The film only relaxes about the defect, and isn't melted or annealed with it, so an impurity that was there during growth may be bonded otherwise. Our plane-wave PAW DFT code relaxed each charge at fixed volume and spin, first in r²SCAN (500 eV) from distorted starts and from the neighbouring charges' structures, and then in HSE06 (450 eV) from the best of those, at Γ. Spin–orbit coupling and zero-point motion are left out. Charged cells have Kumagai and Oba's correction, and vertical levels that of Gake et al., both in our own code, with the film's dielectric constants from perturbation theory in r²SCAN, at Γ in one to three of its cells.", "known_error": "In our tests, mostly on vacancies, H and main-group guests in oxides and nitrides, a site's thermodynamic level in HSE06 moved by 0.05 eV in VASP at the same structures (root mean square), by 0.2 in a cell four times as large, and by 0.2 with 60% more starts, which moved a mean of six sites by 0.1. Most hardly moved, and a few by 1 eV or more. Those starts moved HSE06's vertical levels by 0.4 eV, and formation energies in both HSE06 and r²SCAN by 0.2, apart from two sites in Si₃N₄. Where we compared them, HSE06's gaps of such cells lay from about 1.5 eV under measured ones (SiO₂ and AlN) to about 1 over (Nb₂O₅), so whether a level near an edge is in a real film's gap isn't settled.", "check_against_measurements": "In HSE06, eleven vertical levels in amorphous oxides were 0.9 eV from measured absorption, photoemission and detrapping energies (root mean square), which misses our bar of 0.6, though an absorption also has the attraction that these leave out. The error in a change was 1.2 eV, against 2.1 for predicting none. HSE06's thermodynamic levels in two silicate glasses failed against redox potentials in melts: under 80% of pairs were in order, and changes were worse than predicting none. A melt compensates each charge and these cells don't, and the errors follow the defect's charge, by about 1 eV for each unit.", "definitions": "A level is the Fermi level at which two relaxed charges are equal in energy, whatever barrier lies between them. A vertical level keeps the atoms of its first charge, and has no attraction between electron and hole. Each method's edges are its own highest filled and lowest empty levels of the same cell with nothing added. They can be tail states, and they and the film's own traps can lie on the miscoordinated atoms that a fast quench leaves. U is the level at which a charge gains an electron less that at which it loses one. It is given only at sites where every carrier is on or beside the defect, and the spin on the Ge changes in both steps with no bond between anions made or broken, so its mean needn't be the difference of the mean levels. A carrier counts as spread if under about half of it lies in a sphere of 15 atoms' volume. So small a cell can't hold a shallow, hydrogen-like state. A state with no unpaired electron is spin-restricted. Each method has its own state of each charge, which is the lowest that it found, except that one with a spread carrier has to be 0.7 eV lower to count, and one with a carrier trapped elsewhere 0.5 eV. Charges that weren't tried can be lower, as the film itself can trap further carriers. A bond is any contact within 0.45 Å of the covalent radii's sum that no third atom bridges at over 80°. Formation energies have the Fermi level at the method's own valence edge, and exchange atoms with Ge and hcp Hf. They leave out what the glass itself gained, where undoing the defect shows a gain. If the Ge held all the change, its formal valence would be the charge plus 4.", "charges_tried": ["+1", "0", "−1", "−2"], "sites": 6, "levels": [{"charges": "+1/0", "above_valence_edge_in_hse06_ev": {"mean": 0.83, "standard_deviation": 0.17, "sites": 6}, "below_conduction_edge_in_hse06_ev": {"mean": 4.79, "standard_deviation": 0.16, "sites": 6}, "above_valence_edge_by_site_in_hse06_ev": [0.9, 0.54, 0.94, 1.03, 0.74, 0.82], "above_valence_edge_where_all_carriers_are_on_or_beside_the_defect_in_hse06_ev": {"mean": 0.75, "standard_deviation": 0.15, "sites": 4}, "above_valence_edge_in_r2scan_ev": {"mean": 0.23, "standard_deviation": 0.1, "sites": 6}, "notes_on_hse06": ["At 4 of the 6 sites the spin changes on the atoms beside the Ge, and hardly on the Ge itself.", "At 2 of the 6 sites a carrier lies mainly on the film's atoms beyond the defect's first neighbours at charge +1, in a trap that the film has anyway or that the defect made."]}, {"charges": "0/−1", "above_valence_edge_in_hse06_ev": {"mean": 3.97, "standard_deviation": 0.29, "sites": 6}, "below_conduction_edge_in_hse06_ev": {"mean": 1.64, "standard_deviation": 0.28, "sites": 6}, "above_valence_edge_by_site_in_hse06_ev": [4.3, 3.85, 4.13, 3.59, 3.73, 4.25], "above_valence_edge_in_r2scan_ev": {"mean": 3.08, "standard_deviation": 0.26, "sites": 6}}, {"charges": "−1/−2", "above_valence_edge_in_hse06_ev": {"mean": 2.85, "standard_deviation": 0.39, "sites": 6}, "below_conduction_edge_in_hse06_ev": {"mean": 2.76, "standard_deviation": 0.4, "sites": 6}, "above_valence_edge_by_site_in_hse06_ev": [3.04, 2.92, 3.36, 3.02, 2.46, 2.32], "above_valence_edge_in_r2scan_ev": {"mean": 2.11, "standard_deviation": 0.39, "sites": 6}}, {"charges": "0/−2", "above_valence_edge_in_hse06_ev": {"mean": 3.41, "standard_deviation": 0.25, "sites": 6}, "below_conduction_edge_in_hse06_ev": {"mean": 2.2, "standard_deviation": 0.25, "sites": 6}, "above_valence_edge_by_site_in_hse06_ev": [3.67, 3.38, 3.75, 3.31, 3.09, 3.29], "above_valence_edge_in_r2scan_ev": {"mean": 2.6, "standard_deviation": 0.25, "sites": 6}}], "vertical_levels": [{"from_charge": "+1", "to_charge": "0", "above_valence_edge_in_hse06_ev": {"mean": 2.46, "standard_deviation": 0.18, "sites": 4}, "below_conduction_edge_in_hse06_ev": {"mean": 3.14, "standard_deviation": 0.21, "sites": 4}, "above_valence_edge_by_site_in_hse06_ev": [2.47, 2.34, null, null, 2.31, 2.7], "notes_on_hse06": ["At 2 of the 6 sites there is no value, as a carrier lay away from the defect, the orbital nearest the gap wasn't the defect's, the changed state wasn't found on it, or a calculation failed. The mean leaves such sites out."]}, {"from_charge": "−1", "to_charge": "0", "above_valence_edge_in_hse06_ev": {"mean": 1.58, "standard_deviation": 0.54, "sites": 6}, "below_conduction_edge_in_hse06_ev": {"mean": 4.04, "standard_deviation": 0.53, "sites": 6}, "above_valence_edge_by_site_in_hse06_ev": [2.0, 1.74, 2.17, 1.54, 1.36, 0.67]}, {"from_charge": "−1", "to_charge": "−2", "above_valence_edge_in_hse06_ev": {"mean": 4.36, "standard_deviation": 0.41, "sites": 6}, "below_conduction_edge_in_hse06_ev": {"mean": 1.25, "standard_deviation": 0.41, "sites": 6}, "above_valence_edge_by_site_in_hse06_ev": [4.74, 4.41, 4.83, 4.39, 4.03, 3.78]}, {"from_charge": "−2", "to_charge": "−1", "above_valence_edge_in_hse06_ev": {"mean": 1.47, "standard_deviation": 0.35, "sites": 6}, "below_conduction_edge_in_hse06_ev": {"mean": 4.14, "standard_deviation": 0.35, "sites": 6}, "above_valence_edge_by_site_in_hse06_ev": [1.61, 1.46, 1.94, 1.68, 1.14, 1.02]}], "u_by_charge_in_hse06_ev": {"−1": {"mean": -1.12, "standard_deviation": 0.48, "sites": 6}}, "states_in_hse06": [{"charge": "+1", "sites_by_where_its_carriers_lie": {"on or beside the defect": 4, "some trapped elsewhere in the film": 2}, "sites_where_it_is_the_lowest_of_the_charges_tried_somewhere_in_the_gap": 6, "sites_by_unpaired_electrons": {"1": 6}, "sites_by_element_with_most_spin": {"O": 6}, "the_guests_spin_and_bonds_are_of": "the 4 of these sites with no carrier elsewhere", "spin_on_the_added_Ge_where_the_state_has_unpaired_electrons": {"mean": -0.01, "standard_deviation": 0.0, "sites": 4}, "bonds_of_the_added_Ge": {"O": {"mean_number": 5.0, "mean_length_angstrom": 1.86}}, "formation_energy_in_r2scan_ev": {"mean": 6.47, "standard_deviation": 0.46, "sites": 6}}, {"charge": "0", "sites_where_it_is_the_lowest_of_the_charges_tried_somewhere_in_the_gap": 6, "sites_by_unpaired_electrons": {"0": 6}, "bonds_of_the_added_Ge": {"O": {"mean_number": 5.2, "mean_length_angstrom": 1.88}}, "formation_energy_in_r2scan_ev": {"mean": 6.7, "standard_deviation": 0.44, "sites": 6}}, {"charge": "−1", "sites_by_where_its_carriers_lie": {"on or beside the defect": 6}, "sites_where_it_is_the_lowest_of_the_charges_tried_somewhere_in_the_gap": 0, "sites_by_unpaired_electrons": {"1": 6}, "sites_by_element_with_most_spin": {"Ge": 6}, "spin_on_the_added_Ge_where_the_state_has_unpaired_electrons": {"mean": 0.48, "standard_deviation": 0.04, "sites": 6}, "bonds_of_the_added_Ge": {"O": {"mean_number": 3.7, "mean_length_angstrom": 1.91}}, "formation_energy_in_r2scan_ev": {"mean": 9.78, "standard_deviation": 0.32, "sites": 6}}, {"charge": "−2", "sites_by_where_its_carriers_lie": {"on or beside the defect": 6}, "sites_where_it_is_the_lowest_of_the_charges_tried_somewhere_in_the_gap": 6, "sites_by_unpaired_electrons": {"0": 6}, "bonds_of_the_added_Ge": {"O": {"mean_number": 3.2, "mean_length_angstrom": 1.99}, "Hf": {"mean_number": 0.2, "mean_length_angstrom": 3.21}}, "formation_energy_in_r2scan_ev": {"mean": 11.89, "standard_deviation": 0.56, "sites": 6}}], "film": {"cells": 6, "atoms_in_a_cell": {"Hf": 36, "O": 72}, "atoms_of_all_its_cells_by_number_of_bonds_in_r2scan": {"Hf": {"5": 4, "6": 77, "7": 113, "8": 20, "9": 2}, "O": {"2": 9, "3": 265, "4": 152, "5": 6}}, "density_in_r2scan_rvv10_g_per_cm3": 9.64, "static_dielectric_constant_in_r2scan": 19.14, "electronic_dielectric_constant_in_r2scan": 4.52, "gap_in_hse06_ev": 5.62, "gap_in_r2scan_ev": 4.49, "cells_found_to_trap_one_hole_stably_with_nothing_added_in_hse06": "6 of 6", "level_of_that_hole_above_valence_edge_in_hse06_ev": {"mean": 1.0, "standard_deviation": 0.14, "sites": 6}, "cells_found_to_trap_one_electron_stably_with_nothing_added_in_hse06": "5 of 5", "level_of_that_electron_above_valence_edge_in_hse06_ev": {"mean": 5.04, "standard_deviation": 0.13, "sites": 5}}, "run_times": ["a batch of r²SCAN relaxations in our DFT code, 117 runs (108 atoms): 16 to 894 s each on 16 vCPUs (AMD EPYC, Intel Xeon).", "a batch of HSE06 relaxations in our DFT code, 40 runs (108 atoms): 50 to 2,011 s each on 16 vCPUs (AMD EPYC, Intel Xeon).", "a batch of HSE06 single points in our DFT code, 6 runs (108 atoms): 196 to 392 s each on 16 vCPUs (AMD EPYC)."]}